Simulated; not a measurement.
{"formula": "CrFeAs2", "space_group": "Pnnm", "property": "magnetic moments under pressure", "method": {"name": "r²SCAN, from cells of slightly less and more volume with the shape and atoms relaxed, at 0 K", "program": "dft", "known_error": "In our tests of r²SCAN on three strongly magnetic metals, the net moment's fall with pressure was within 12% of the measured one in two of them, but three times too small in YFe₂, and in 29 crystals whose d ln m/d ln V was 1 or more, another meta-GGA found no magnetic order in half, and typically differed by a factor of two in the rest."}, "notes": ["The remaining notes are on the crystal's structure and ground state.", "The crystal's relaxation began in space group Pmn2_1 with 8 atoms in the primitive cell, and ended within 0.03 Å of the higher symmetry of space group Pnnm.", "r²SCAN puts the magnetic metals Cr, Fe and Co too low in energy beside many of their compounds, so one that has been made can seem unstable, most of all where that element is among its competing phases.", "r²SCAN can give a metal moments that are too large, or that the real one lacks, and can choose the wrong order."], "caution": "Some of these results are doubtful; see the notes after them.", "values": {"log_moment_slope_with_log_volume": null, "hydrostatic_bulk_modulus_GPa": null}, "structure": {"cell": {"a": 5.525, "b": 6.292, "c": 3.696}, "sites": [["Cr", "2a", 0, 0, 0], ["Fe", "2d", 0, 0.5, 0.5], ["As", "4g", 0.2438, 0.3379, 0]], "relaxed_in": "r²SCAN", "starting_structure": "a calculated one from the Materials Project"}, "ground_state": {"method": "r²SCAN", "program": "dft", "energy_above_hull_meV_per_atom": 45, "magnetic_order": "ferromagnetic", "kind_of_order_is_decided_in_this_method": false}, "notes_on_the_results": {"notes": ["Under pressure the energy jumps in a strained cell, as it does where the electrons end in another state, so the numbers that follow may be far off, and don't count as results. With 2% less and more volume (steps of 0.02 in ln V), and the shape and atoms relaxed, in the same magnetic order, the pressure changes by +2.06 and −1.41 GPa, which is a bulk modulus of 86.7 GPa. Each 1% of volume changes a by 0.00%, b by 0.32% and c by 0.68%. The integral of the spin density's size, which is 1.62 μB per atom, changes by −1.50% when squeezed and by +0.63% when stretched. Those make no single slope, as where the spin state changes. The squeezed side alone gives a d ln m/d ln V of 0.75 and the stretched side 0.31, and neither counts as a result.", "Its elastic constants didn't settle whether the structure is mechanically stable, and these results are for it with its symmetry kept.", "The remaining notes are on the crystal's structure and ground state.", "The magnetic order is undecided, since the lowest states are too close to rank with confidence."]}, "run_times": {"this_property": ["r²SCAN relaxation in a fixed cell, 8 runs (8 atoms, 700 k-points, spin-polarised): from 29 s (2 steps) to 45 s (4 steps) on 16 vCPUs (AMD EPYC), summing to 4.9 min."]}}